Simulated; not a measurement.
{"formula": "CaYNiO4", "space_group": "I4mm", "property": "a calculation that gave no result", "of": {"calculation": "magnetocrystalline anisotropy", "settings": {"functional": "r2SCAN", "self-consistent": false}}, "method": {"name": "magnetocrystalline anisotropy, for the crystal as relaxed in r²SCAN+U (U = 2.4 eV on Ni)", "program": "dft"}, "notes": ["The remaining notes are on the crystal's structure and ground state.", "r²SCAN+U can choose the wrong magnetic order, or give one to a crystal that really has none."], "caution": "The crystal's structure or ground state is in some doubt; see the notes after the results.", "structure": {"cell": {"a": 3.702, "c": 11.752}, "sites": [["Ca", "2a", 0, 0, 0], ["Y", "2a", 0, 0, 0.2805], ["Ni", "2a", 0, 0, 0.637], ["O", "2a", 0, 0, 0.4664], ["O", "2a", 0, 0, 0.8092], ["O", "4b", 0, 0.5, 0.1487]], "relaxed_in": "r²SCAN+U (U = 2.4 eV on Ni)", "starting_structure": "a guess, made by putting other elements into a known structure and scaling its cell"}, "ground_state": {"method": "r²SCAN+U", "program": "dft", "energy_above_hull_meV_per_atom": 59, "magnetic_order": "ferromagnetic", "kind_of_order_is_decided_in_this_method": false}, "notes_on_the_results": {"notes": ["The anisotropy is not settled, since the spins' response to spin–orbit coupling could not be solved.", "The remaining notes are on the crystal's structure and ground state.", "The magnetic order is undecided, since the lowest states are too close to rank with confidence.", "The Ni ions lie on a symmetry axis and, by a rough count from the net moment, may have their d level partly filled, and no run started from a Jahn–Teller distortion that alternates from ion to ion. So r²SCAN+U could have missed a gap that needs such a distortion, or an order of the orbitals or charges.", "The crystal comes out as a metal with its U, which suits insulators: a U favours moments, and an order of charges or orbitals that would open a gap can be missed."]}, "run_times": {"this_calculation": ["r²SCAN single point with force-theorem magnetic anisotropy, stopped by an error (7 atoms, 512 k-points, spin-polarised): 28 s on 16 vCPUs (AMD EPYC)."]}}